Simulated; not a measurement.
{"formula": "V2Co12P7", "space_group": "P-6", "property": "plasma frequency and Fermi velocity", "method": {"name": "r²SCAN", "program": "The DFT code and BoltzTraP2 26.3.1", "known_error": "In our tests on 28 metals, its plasma frequencies missed the measured ones by 13% in the median and were mostly too high, most of all in the magnets Fe and FeSn, at 1.7 and 2.6 times the measured."}, "notes": ["BoltzTraP2 interpolated the bands from 120 irreducible k-points. The sums over the Fermi surface are at 300 K, without spin–orbit coupling. The plasma frequency is Drude's, unscreened. All electrons are taken to have one mean free path λ, which isn't calculated. Correlations that make electrons heavier are left out.", "These are the figures of the magnetic order that is given, and can change much with that order.", "The remaining notes are on the crystal's structure and ground state.", "r²SCAN puts the magnetic metals Cr, Fe and Co too low in energy beside many of their compounds, so one that has been made can seem unstable, most of all where that element is among its competing phases.", "r²SCAN can give a metal moments that are too large, or that the real one lacks, and can choose the wrong order."], "structure": {"cell": {"a": 8.757, "c": 3.493}, "sites": [["V", "1a", 0, 0, 0], ["V", "1d", "1/3", "2/3", 0.5], ["Co", "3j", 0.0956, 0.3951, 0], ["Co", "3j", 0.3892, 0.2171, 0], ["Co", "3k", 0.0549, 0.7711, 0.5], ["Co", "3k", 0.541, 0.1172, 0.5], ["P", "1e", "2/3", "1/3", 0], ["P", "3j", 0.0902, 0.6338, 0], ["P", "3k", 0.2504, 0.0447, 0.5]], "relaxed_in": "r²SCAN", "starting_structure": "a guess, made by putting other elements into another crystal's structure, and relaxing or resizing it with learned potentials"}, "values": {"plasma_frequency_eV": 1.28, "rms_fermi_velocity_1e5_m_per_s": 1.75, "resistivity_times_mean_free_path_1e-16_ohm_m2": 58.7, "lowest_plasma_frequency_eV": 1.18, "highest_plasma_frequency_eV": 1.46, "resistivity_times_mean_free_path_along_best_axis_1e-16_ohm_m2": 42.6, "resistivity_times_mean_free_path_along_worst_axis_1e-16_ohm_m2": 72.3, "spin_polarisation_of_current_percent": 69}, "ground_state": {"method": "r²SCAN", "program": "dft", "energy_above_hull_meV_per_atom": 19, "magnetic_order": "ferromagnetic"}, "notes_on_the_results": {"notes": ["The plasma frequency is 1.18 eV in the ab plane and 1.46 along c, with a root mean square of 1.28.", "The resistivity times λ is 72.3 × 10⁻¹⁶ Ω m² in the ab plane and 42.6 along c, with a harmonic mean of 58.7.", "The mean plasma frequency is 1.18 eV for the majority spin and 0.50 eV for the minority spin, which add in squares. In these sums the two spins have 0.19 and 0.03 states per eV and atom, with root-mean-square velocities of 1.75 and 1.79 × 10⁵ m/s. With one relaxation time, the current's spin polarisation is 69%, in favour of the majority spin."]}, "run_times": {"this_property": ["r²SCAN single point with band energies, 4 runs (21 atoms, 504 k-points, spin-polarised): from 98 s (bands at 42 k-points) to 3.4 min (bands at 160 k-points) on 16 vCPUs (Intel Xeon), summing to 10 min.", "BoltzTraP2, band interpolation and Boltzmann transport, 2 runs (21 atoms, 17 bands): 7 s (42 irreducible k-points) and 8 s (120 irreducible k-points) on 4 vCPUs (AMD EPYC).", "Together these used 2.7 vCPU-hours."]}}